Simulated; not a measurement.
{"formula": "Y6Pt5Ag", "space_group": "Immm", "property": "optical response and colour of a metal", "method": {"name": "r²SCAN", "program": "dft", "known_error": "In our tests on 21 metals, its reflectance near 633 nm missed the measured one by 4 percentage points in the median, but by 19 to 28 in copper, TiN and AuAl₂, and in an earlier test by 38 in VN."}, "notes": ["The spectrum is that of independent particles, without local fields or spin–orbit coupling. The free electrons' damping isn't calculated, but taken as 0.1 eV. The transitions between bands are smeared by 0.1 eV, and their lifetimes, which would smooth peaks and dips, are left out.", "A reflectance is a flat surface's at normal incidence, and the colour is that of its mirror reflection in daylight. They and ε are means over polarisations. The film is free-standing and has that mean ε, and the sunlight is AM1.5G. The sphere is far smaller than the wavelength, and a value for a range is a mean over photon energy. The dip is the lowest clear local minimum from 390 to 750 nm, and its place is only rough.", "The lowest plasmon is taken as the first energy at which ε₁ rises through zero with an ε₂ under 2, or under 5 if that zero is sharp. The strongest peak of energy loss can lie far higher. Over 8 eV ε₁ often grazes zero, so the plasmon can be many eV wide, and another zero could have counted. Its energy hasn't been tested against measurement."], "values": {"unscreened_plasma_energy_of_free_electrons_eV": 5.37, "least_unscreened_plasma_energy_over_polarisations_eV": 4.93, "polarisation_of_plasmon_and_onset": "along a", "lowest_plasmon_eV": 10.84, "interband_onset_eV": null, "reflectance_percent": {"450 nm": 31, "550 nm": 43, "633 nm": 52, "650 nm": 54}, "permittivity_at_633_nm": {"ε1": -4.0, "ε2": 8.4}, "dip_in_reflectance": {"wavelength_nm": 400, "reflectance_percent": 26}, "interband_ε2": {"0.5 eV": 55, "0.75 eV": 18, "1 eV": 9.6, "1.25 eV": 7.5, "1.5 eV": 7.8, "2 eV": 7.8, "3 eV": 5.3, "5 eV": 13}, "plasmonic_quality_−ε1/ε2_at_633_nm": 0.48, "colour_CIELAB": {"L*": 72, "a*": 2, "b*": 16, "C*": 16}, "sunlight_absorbed_by_an_opaque_piece_percent": 39, "daylight_through_a_10_nm_film_percent": 48, "width_of_hyperbolic_range_eV": 0.0, "absorption_of_a_small_sphere_in_water_um2_per_um3": {"400 to 700 nm": 29, "700 to 1350 nm": 8.2}, "mean_interband_ε2_from_800_to_2500_nm": 15}, "structure": {"cell": {"a": 4.934, "b": 7.022, "c": 14.863}, "sites": [["Y", "4g", 0, 0.2413, 0], ["Y", "8l", 0, 0.2541, 0.3303], ["Pt", "2b", 0, 0.5, 0.5], ["Pt", "4i", 0, 0, 0.1705], ["Pt", "4j", 0.5, 0, 0.3421], ["Ag", "2c", 0.5, 0.5, 0]], "relaxed_in": "r²SCAN", "starting_structure": "a calculated one from the Alexandria database"}, "ground_state": {"method": "r²SCAN", "program": "dft", "energy_above_hull_meV_per_atom": 59, "magnetic_order": "none"}, "notes_on_the_results": {"notes": ["The free electrons' plasma energy is 5.37 eV (5.7 along a, 5.5 along b and 4.9 along c). The plasmon is given for light polarised along a, where the crystal conducts best. That polarisation's ε₁ first rises through zero at 2.61 eV, but with an ε₂ of 6.7 that is too damped to count as a plasmon. The lowest zero that is sharp, or has little loss, is the plasmon at 10.84 eV.", "Up to 8 eV, the mean ε₂ of the transitions between bands has a local peak of 13 at 5.0 eV. For light polarised along a, the ε₂ of the transitions between bands is already over 1 at 0.3 eV, the lowest energy that is looked at, so no onset is given. A clear window, in which it stays under 1 just above the plasmon, is looked for only where the plasmon lies under 5 eV.", "At 633 nm, depending on the polarisation, it reflects 54% along a, 50% along b and 53% along c, a contrast of 4 points.", "Between 0.5 and 5 eV, a small sphere of it in water absorbs with its most prominent peak at 2.60 eV, where its cross-section for each volume is 34 μm² per μm³ and ε is −0.23 + 5.8i for the polarisation that absorbs most. The sphere's plasmon needs ε₁ near −3.5 and a small ε₂."]}, "run_times": {"this_property": ["r²SCAN single point with independent-particle optics (12 atoms, 243 k-points, 219 bands, k·p interpolation between the k-points): 4.8 min on 4 vCPUs (Intel Xeon)."]}}